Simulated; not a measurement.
{"formula": "Cr3SBr4Cl3", "space_group": "P3m1", "property": "refractive index and optical absorption", "method": {"name": "r²SCAN+U+rVV10 by independent particles, moved to HSE06's gap, without excitons, local fields, phonons or spin–orbit coupling", "program": "dft", "known_error": "We have no test on magnets, and in our tests on 54 other crystals with direct gaps over 1.2 eV, it missed the refractive index measured below the gap by 3% on average."}, "notes": ["In a magnet one shift for all transitions is crude, and those within an ion's own shell, which colour many such crystals, are missing. Local fields would lower the index and the absorption most for light polarised perpendicular to its layers. In our tests on four layered semiconductors, that index less the one within the layers was 0.2 to 0.6 too high, so a large birefringence may be half the real one, and a small one many times too small or of the wrong sign.", "The onsets share the error of HSE06's gap. In our tests on 44 magnetic insulators of 3d metals, HSE06 missed the measured gap, mostly an edge of absorption, by 0.7 eV on average, and was usually too wide.", "Coordinates of k are in the reciprocal axes of the conventional cell.", "The remaining notes are on the crystal's structure and ground state.", "In our tests on five chlorides and bromides, the gap in r²SCAN with a U was up to 1.5 eV too narrow.", "r²SCAN+U+rVV10 can choose the wrong magnetic order, or give one to a crystal that really has none."], "values": {"refractive_index_at_long_wavelengths": 2.22, "electronic_permittivity": 4.91, "refractive_index_at_589_nm": 2.37, "refractive_index_at_589_nm_by_polarisation": {"across c": 2.42, "along c": 2.25}, "birefringence_at_long_wavelengths": 0.131, "birefringence_at_589_nm": 0.176, "abbe_number": 8.3, "onset_of_direct_absorption_at_1_per_μm_eV": 2.84, "onset_above_band_gap_eV": 0.11, "onset_of_direct_absorption_at_10_per_μm_eV": 2.94, "direct_absorption_at_589_nm_per_μm": 0, "efficiency_of_an_ideal_solar_cell_0.5_μm_thick_by_direct_absorption_percent": 6.2}, "structure": {"cell": {"a": 7.103, "c": 5.898}, "sites": [["Cr", "3d", 0.1639, 0.8361, 0], ["S", "1a", 0, 0, 0.2093], ["Br", "1b", "1/3", "2/3", 0.7366], ["Br", "3d", 0.8355, 0.1645, 0.7511], ["Cl", "3d", 0.4916, 0.5084, 0.2153]], "relaxed_in": "r²SCAN+U+rVV10 (U = 1 eV on Cr)", "starting_structure": "a calculated one, made by putting other elements into a structure from the Materials Project or the Crystallography Open Database and relaxing it with the learned potential PET-OMat"}, "ground_state": {"method": "r²SCAN+U+rVV10", "program": "dft", "energy_above_hull_meV_per_atom": 30, "magnetic_order": "ferromagnetic"}, "notes_on_the_results": {"notes": ["Every transition is moved up by 0.97 eV, which makes the least direct gap 2.84 eV, as in HSE06. The band gap in HSE06 is 2.74 eV, and without phonons nothing is absorbed between the two.", "The transition across r²SCAN+U+rVV10's least direct gap, at a point near k = (0.39, 0.22, 0), is weak: its Kane energy 2|p|²/m is 0.04 eV, as a mean over polarisations (0.05 across c and 0.02 along c). The first transition at that point whose mean Kane energy is 1 eV or more lies 2.51 eV higher.", "The polarisations' onsets lie close together: their spread, from where one reaches 1 per μm to where all do, is 0.03 eV.", "Up to 10 eV, the mean ε₂, smoothed by 0.1 eV, has peaks of 3.7 at 3.6 eV, 3.8 at 4.2 eV and 5.7 at 5.5 eV.", "Sunlight (AM1.5G) offers 3.7 mA/cm² above the band gap of 2.74 eV, of which a film 500 nm thick on a mirror, with no reflection at its front, absorbs 2.8 by direct transitions. With only the radiative loss of a perfect absorber with that gap, a film's efficiency would be 6.2%."]}, "run_times": {"this_property": ["HSE06 single point with band energies (11 atoms, 36 k-points, bands at 5 k-points, spin-polarised): 65 s on 16 vCPUs (Intel Xeon).", "r²SCAN+U+rVV10 single point with independent-particle optics (11 atoms, 216 k-points, 116 bands, k·p interpolation between the k-points, spin-polarised): 24 s on 16 vCPUs (AMD EPYC).", "r²SCAN+U+rVV10 single point with independent-particle optics (11 atoms, 216 k-points, 1 k-point for the optics, 35 empty bands, spin-polarised): 20 s on 16 vCPUs (AMD EPYC).", "Together these used 29 vCPU-minutes."]}}